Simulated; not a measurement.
{"formula": "Na3Pa2TaN6", "space_group": "C2/m", "property": "Bader charges", "method": {"name": "r²SCAN, with Bader's analysis of the density", "program": "our DFT code", "known_error": "In our tests on over 100 crystals, our DFT code's and VASP's mean charges of an element differed by 0.01 e in the median, and by about 0.3 e at most, in perchlorates, where our DFT code's match a calculation with all the electrons."}, "notes": ["A Bader charge is not an oxidation state: in a salt it's usually smaller, and in an alloy it also counts how the atoms share the space.", "Our own script averages the atoms' charges, and gives any maximum of the density on a bond between two like atoms of a non-metal or metalloid to those atoms.", "The values leave out spin–orbit coupling.", "The remaining notes are on the crystal's structure and ground state.", "Few compounds of Pa have been made, so a missing competing phase is likelier than usual.", "The gap in r²SCAN is typically 20 to 30% too narrow, by our tests.", "With spin–orbit coupling a gap in r²SCAN is usually too narrow, so it needn't be nearer the real one than the gap without."], "values": {"mean_charges_e": {"Na": 0.85, "Pa": 2.51, "Ta": 2.55, "N": -1.69}, "mean_basin_volumes_Å3": {"Na": 8.8, "Pa": 16.8, "Ta": 10.7, "N": 16.8}}, "structure": {"cell": {"a": 5.909, "b": 10.252, "c": 5.976, "beta": 108.9}, "sites": [["Na", "2a", 0, 0, 0], ["Na", "4g", 0, 0.3435, 0], ["Pa", "4h", 0, 0.1669, 0.5], ["Ta", "2d", 0, 0.5, 0.5], ["N", "4i", 0.2461, 0, 0.6875], ["N", "8j", 0.2191, 0.3428, 0.6885]], "relaxed_in": "r²SCAN", "starting_structure": "a calculated one from the Alexandria database"}, "ground_state": {"method": "r²SCAN", "program": "our DFT code", "energy_above_hull_meV_per_atom": 31, "magnetic_order": "none"}, "run_times": {"this_property": ["Our DFT code, r²SCAN single point with Bader charges (12 atoms, 240 k-points): 63 s on 4 vCPUs (Intel Xeon)."]}}